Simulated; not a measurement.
{"formula": "GaS", "space_group": "P6_3/mmc", "property": "the electronic and static permittivities, Born charges and optical vibrations at Γ", "method": {"name": "the dielectric response, starting from the crystal as relaxed in PBEsol", "program": "our DFT code", "run_in": "PBEsol", "as_run": ["Our DFT code calculated the response to a field and the vibrations at Γ by perturbation theory in PBEsol, for the relaxed crystal. The k-mesh may be coarse for the vibrations. It wasn't refined further, since a small error in their forces would change the static permittivity by under 4%."], "by_quantity": ["birefringence: PBEsol, of the electrons alone, at long wavelengths; in size", "refractive index: PBEsol, of the electrons alone, at long wavelengths"], "in_general": "Perturbation theory gives the electronic permittivity and, except in most magnets, the Born charges. Where it can't take the ground state's functional, another stands in. Harmonic vibrations give the ions' part. Against measurements, r²SCAN's electronic permittivity was typically 5% off (HSE06's 2%), at worst 31% high or 66% low, and the top frequency 3%. Across 120 crystals, r²SCAN's static permittivity was typically 4% off below 20, and 21% above. Our DFT code gives the electrons' response and force constants. A repeat uses VASP. Our own scripts take slopes where runs give only forces or Berry phases, impose symmetry and sum rules, find the modes, and apply Gonze and Lee's formulas."}, "caution": "Some of these results are doubtful; see the notes after them.", "values": {"electronic_permittivity": 6.2, "static_permittivity": 8.3, "refractive_index": 2.491, "birefringence": 0.433, "lowest_optical_vibration_at_Γ_in_cm⁻¹": 14, "highest_vibration_at_Γ_without_the_longitudinal_shift_in_cm⁻¹": 359, "highest_vibration_at_Γ_with_the_longitudinal_shift_in_cm⁻¹": 359}, "structure": {"cell": {"a": 3.568, "c": 16.029}, "sites": [["Ga", "4f", "1/3", "2/3", 0.174], ["S", "4f", "1/3", "2/3", 0.6062]], "relaxed_in": "PBEsol", "starting_structure": "a measured one from the Crystallography Open Database"}, "notes_on_the_results": {"notes": ["Our DFT code calculated the response to a field and the vibrations at Γ by perturbation theory in PBEsol, for the relaxed crystal. The k-mesh may be coarse for the vibrations. It wasn't refined further, since a small error in their forces would change the static permittivity by under 4%.", "Electronic permittivity ε∞, with the ions held: 6.90 in the plane of a and b and 4.81 along c, with a mean of 6.20. Well below the gap and above the vibrations, the mean gives a refractive index of 2.491, and the birefringence is 0.433, with the lower index for a field along c.", "Born charges in e, as means over directions: Ga +1.77 (principal values +0.86, +2.23 and +2.23), S −1.77 (principal values −2.23, −2.23 and −0.86).", "Static permittivity, with the ions free and the cell held: 9.89 in the plane of a and b and 5.17 along c, with a mean of 8.32. Of the 2.11 that the ions add to the mean, 1.99 comes from the vibration at 291 cm⁻¹ (kinetic energy 69% S and 31% Ga). The polar vibrations' mean frequency, weighted by what each adds and taken over inverse squares, is 292 cm⁻¹.", "Optical vibrations at Γ, without the longitudinal shift, in cm⁻¹: 14 (×2), 22, 68 (×2), 69 (×2), 177, 179, 286 (×2), 286 (×2), 291* (×2), 291 (×2), 320*, 333, 358, 359. Those marked * are infrared-active. The lowest one's kinetic energy is 69% Ga and 31% S, and the highest one's 54% Ga and 46% S. With the field that a long polar wave brings, the polar vibrations reach 348 cm⁻¹ at most, so the highest frequency is still the 359 of one that isn't polar.", "The lowest frequency is too near zero to tell whether the crystal would distort, since for such a vibration a real one under 20 cm⁻¹ can't be told from an imaginary one."], "on_the_method": {"caveats": ["The lowest frequency is too near zero to tell whether the crystal would distort, since for such a vibration a real one under 20 cm⁻¹ can't be told from an imaginary one."]}}, "run_times": {"this_calculation": ["Our DFT code, PBEsol DFPT Γ-point phonons, permittivity and Born charges with their ground state (8 atoms, 128 k-points, 128-point k-mesh for the field's response in a reduced basis): 1.7 min on 4 vCPUs (Intel Xeon)."]}}